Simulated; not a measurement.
{"formula": "ZnPdScO4", "space_group": "C2/c", "property": "magnetic ground state among collinear orders", "method": {"name": "r²SCAN", "program": "dft", "known_error": "On insulators without a U in our tests, it told rightly whether a magnet has a net moment or is an antiferromagnet in 124 of 135, missed measured ordered moments by 0.4 μB on average, and gave an order to 9 of 22 that really have none. Its competing phases and elements may have used any of our builds. Put on one zero, their energies agreed within 0.13 meV per atom in nine of ten, but about one magnetic run in fifty ended in another state."}, "notes": ["The moments are spins alone, and a site's is that within a sphere whose radius is about 0.4 of its atom's shortest bond.", "A label such as O2 counts that element's sites, in the structure's order."], "caution": "Some of these results are doubtful; see the notes after them.", "structure": {"cell": {"a": 8.584, "b": 8.464, "c": 6.197, "beta": 133.33}, "sites": [["Zn", "4e", 0, 0.3649, 0.25], ["Pd", "4a", 0, 0, 0], ["Sc", "4c", 0.25, 0.25, 0], ["O", "8f", 0.0088, 0.2414, 0.5293], ["O", "8f", 0.2434, 0.0029, 0.0103]], "relaxed_in": "r²SCAN", "starting_structure": "a calculated one from the Alexandria database"}, "values": {"magnetic_order": "antiferromagnetic", "kind_of_order_is_decided_in_this_method": true, "net_moment_μB_per_formula_unit": 0.0, "site_moments_μB": {"Pd": [0.53, -0.53], "O2": [0.15, -0.15]}, "list_of_orders_from_another_structure_or_filling": [{"order": "the ground state's order (spins opposed in half of the Pd–Pd pairs at 3.12 Å, half at 5.23 Å and all at 6.27 Å)", "energy_meV_per_magnetic_atom": -10.2}, {"order": "spins opposed in none of the Pd–Pd pairs at 3.12 Å, half at 5.23 Å and all at 6.27 Å", "energy_meV_per_magnetic_atom": -6.5}, {"order": "parallel spins", "energy_meV_per_magnetic_atom": 0}, {"order": "spins opposed in half of the Pd–Pd pairs at 3.12 Å, half at 5.23 Å and none at 6.27 Å", "energy_meV_per_magnetic_atom": 3.5}, {"order": "spins opposed in all of the Pd–Pd pairs at 3.12 Å, half at 5.23 Å and all at 6.27 Å", "energy_meV_per_magnetic_atom": 10.0}]}, "ground_state": {"method": "r²SCAN", "program": "dft", "energy_above_hull_meV_per_atom": 84}, "notes_on_the_results": {"notes": ["By their coarse meshes of k-points, the list's energies can be several meV off.", "The runs in the list of orders had another structure, spin state or filling of the orbitals than the ground state, so their energies don't measure the coupling of its spins.", "The crystal's relaxation began in space group Imma with 14 atoms in the primitive cell, and didn't keep that symmetry.", "Spins are opposed in half of the Pd–Pd pairs at 3.10 Å.", "This is the lowest state found from nine collinear starts. The list's distances and energies, per Pd, are from rougher runs with fewer k-points, on the structure to which parallel spins first relaxed. With the two compared states relaxed and with the full k-points, this state lies 3.8 meV per Pd below parallel spins. The list leaves out further states, from +12.8 up.", "Parallel spins gain 77 meV per Pd by a distortion that changes the crystal's symmetry, to which an opposed order led, and the comparison allows for that.", "Without a U, the gap in r²SCAN of a compound with moments on an open d shell can be several times too narrow."]}}